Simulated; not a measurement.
{"formula": "Fe13Ge3", "space_group": "Pm-3m", "property": "magnetic moments under pressure", "method": {"name": "r²SCAN, from cells of slightly less and more volume with the shape and atoms relaxed, at 0 K", "program": "dft", "known_error": "In our tests of r²SCAN on three strongly magnetic metals, the net moment's fall with pressure was within 12% of the measured one in two of them, but three times too small in YFe₂, and in 29 crystals whose d ln m/d ln V was 1 or more, another meta-GGA found no magnetic order in half, and typically differed by a factor of two in the rest."}, "notes": ["The remaining notes are on the crystal's structure and ground state.", "r²SCAN puts the magnetic metals Cr, Fe and Co too low in energy beside many of their compounds, so one that has been made can seem unstable, most of all where that element is among its competing phases.", "r²SCAN can give a metal moments that are too large, or that the real one lacks, and can choose the wrong order."], "caution": "Some of these results are doubtful; see the notes after them.", "structure": {"cell": {"a": 5.775}, "sites": [["Fe", "1a", 0, 0, 0], ["Fe", "1b", 0.5, 0.5, 0.5], ["Fe", "3c", 0, 0.5, 0.5], ["Fe", "8g", 0.2543, 0.2543, 0.2543], ["Ge", "3d", 0.5, 0, 0]], "relaxed_in": "r²SCAN", "starting_structure": "a calculated one from the Materials Project"}, "values": {"log_moment_slope_with_log_volume": 0.66, "hydrostatic_bulk_modulus_GPa": 161}, "ground_state": {"method": "r²SCAN", "program": "dft", "energy_above_hull_meV_per_atom": 31, "magnetic_order": "ferromagnetic"}, "notes_on_the_results": {"notes": ["With 2% less and more volume (steps of 0.02 in ln V), and the shape and atoms relaxed, in the same magnetic order, the pressure changes by +3.23 and −3.21 GPa, which is a bulk modulus of 161 GPa.", "The integral of the spin density's size, which is 2.31 μB per atom, changes by −1.48% when squeezed and by +1.15% when stretched, so d ln m/d ln V is 0.66. The net moment changes by −0.495 and +0.333 μB per formula unit.", "Its elastic constants didn't settle whether the structure is mechanically stable, and these results are for it with its symmetry kept."]}, "run_times": {"this_property": ["r²SCAN relaxation in a fixed cell, 3 runs (16 atoms, 500 k-points, spin-polarised, 3 steps): 39 to 98 s each on 16 vCPUs, summing to 3.8 min."]}}